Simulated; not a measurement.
{"formula": "Pa2Se4Br", "space_group": "Ima2", "property": "electric field gradients and quadrupole couplings", "method": {"name": "r²SCAN+rVV10", "program": "dft", "known_error": "In our tests on 74 crystals, none a known magnet or with a U, 83 quadrupole couplings lay typically 10% from the measured ones, but small ones can be far off, and in four salts with nearly degenerate d orbitals Fe's Mössbauer splittings were mostly 1.6 to 3 times too large."}, "notes": ["The gradients are for atoms at rest. Vzz is the tensor's principal value of largest size. A coupling is the size of eQVzz/h, for the isotope's tabulated quadrupole moment Q (Stone, IAEA, INDC(NDS)-0833, 2021). A site's number counts its element's sites in the structure's order.", "Spin–orbit coupling is left out, which can move the gradients at and beside Pa. In our tests it moved some heavy elements' by next to nothing, and Bi's in Bi₂Se₃ by over half.", "The gradients are those of the magnetic state, whose order, uneven filling of the orbitals or slight distortion can give a site a gradient or an asymmetry that the structure's symmetry forbids. Where it makes a site's atoms differ, the largest is given. An NQR line leaves out the hyperfine field of that order, which would split it.", "The remaining notes are on the crystal's structure and ground state.", "Few compounds of Pa have been made, so a missing competing phase is likelier than usual.", "A partly filled 5f shell has several states in r²SCAN, and a calculation can end in one that is up to 0.1 eV per atom above the lowest, with another gap and another ranking of the magnetic orders.", "r²SCAN puts the filled 5f levels of protactinium too high and the empty ones too low, which can close a gap, and then makes its magnetic order unreliable.", "r²SCAN+rVV10 can give a metal moments that are too large, or that the real one lacks, and can choose the wrong order."], "caution": "Some of these results are doubtful; see the notes after them.", "values": {"sites": {"Pa1": {"Vzz_1e21_V_per_m2": null}, "Pa2": {"Vzz_1e21_V_per_m2": null}, "Se1": {"Vzz_1e21_V_per_m2": -1.48, "asymmetry": 0.06}, "Se2": {"Vzz_1e21_V_per_m2": 3.88, "asymmetry": 0.1}, "Se3": {"Vzz_1e21_V_per_m2": -3.54, "asymmetry": 0.63}, "Br": {"Vzz_1e21_V_per_m2": -17.2, "asymmetry": 0.01, "Vzz_axis": "at 83° to its shortest bond (to Pa)", "isotope": "79Br", "quadrupole_coupling_size_MHz": 128, "highest_NQR_line_MHz": 64.2}}}, "structure": {"cell": {"a": 7.878, "b": 14.106, "c": 7.167}, "sites": [["Pa", "4a", 0, 0, 0], ["Pa", "4b", 0.25, 0.1964, 0.4119], ["Se", "4b", 0.25, 0.0024, 0.292], ["Se", "4b", 0.25, 0.1095, 0.7708], ["Se", "8c", 0.0084, 0.2009, 0.1311], ["Br", "4b", 0.25, 0.6131, 0.2915]], "relaxed_in": "r²SCAN+rVV10", "starting_structure": "a calculated one from the Alexandria database"}, "ground_state": {"method": "r²SCAN+rVV10", "program": "dft", "energy_above_hull_meV_per_atom": 35, "magnetic_order": "ferromagnetic", "kind_of_order_is_decided_in_this_method": false}, "notes_on_the_results": {"notes": ["In 10²¹ V/m², Vzz comes out as −19.9 (asymmetry 0.13) at Pa1 and −34.8 (asymmetry 0.63) at Pa2. That isn't given as a value, since the f shell may be partly filled, and this calculation can't be relied on for which of its orbitals are filled.", "Among the atoms of Br, Vzz lies along 2 different directions.", "By Löwdin's projections, Br's p orbital along the axis of Vzz holds 1.83 electrons, and the two across it 1.68 each on average. These counts move charge from anions to cations, so they compare only between sites with like neighbours, and to about 0.03 electron. In our tests an imbalance of under 0.2 electron followed the gradient poorly.", "At Se1, Se2 and Se3, a coarser mesh of k-points may change the gradient by up to a quarter, or by 0.04 × 10²¹ V/m² where it is small.", "The remaining notes are on the crystal's structure and ground state.", "The ground state's moments on protactinium are the spins alone, without the orbital moments that spin–orbit coupling brings. The real moments on protactinium, and their order, may be quite different, or they may vanish.", "The magnetic order is undecided, since the lowest states are too close to rank with confidence.", "Spin–orbit coupling takes the ground state's density of states at the Fermi level from 0.25 to 0.48 per eV per atom."]}, "run_times": {"this_property": ["r²SCAN+rVV10 single point with electric field gradients, 2 runs (14 atoms, spin-polarised): 4.2 min (240 k-points) and 5.9 min (576 k-points) on 16 vCPUs (Intel Xeon).", "r²SCAN+rVV10 single point (14 atoms, 256 k-points, spin-polarised): 4.7 min on 16 vCPUs (Intel Xeon).", "Together these used 3.9 vCPU-hours."]}}